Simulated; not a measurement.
{"material": "amorphous Si₅₄La₂₈P₁₈ oxide", "family": "silicate glasses and oxynitrides", "design": {"base": "Si", "second": "La", "second_percent": 28, "third": "P", "third_percent": 18, "fourth": null, "fourth_percent": 0, "nitrogen": 0}, "nominal_atomic_percent": {"La": 9.49, "O": 66.1, "P": 6.1, "Si": 18.31}, "method": "One cell of this glass, which learned potentials quenched from the melt and DFT then relaxed. One cell's values scatter about the glass's. Springs kept the hot anions from pairing. So fast a quench leaves more disorder than a real glass has, and the composition may really crystallise or unmix. VASP then calculated the cells in r²SCAN+rVV10 at one k-point, without spin. A cell counts as relaxed if no force is over 0.15 eV/Å. A learned potential proposes how the ions follow a strain or a field, and directions in which it slides are pinned. That can leave one cell's modulus a fifth too high. The moduli are Voigt's averages, an upper bound. Neighbours are counted within 1.32 times the cation's usual distance to its three nearest anions, and their means are over the cations. The mean bond length averages each kind of bond's median. The formation energy is from the elements' crystals and molecules, whose runs had their own cutoff and k-meshes, with no correction. The electrons' responses are plain r²SCAN's. The spectrum is of independent electrons on a finer mesh, with the empty bands raised by HSE06's shift. Tauc's line is fitted where α is 30,000 to 200,000 per cm, and no gap is given where it ends well below the cells' lowest transitions. The index is at 633 nm, from ε∞ in a finite field, with that spectrum's dispersion.", "check_against_measurements": {"summary": "Against measurements on dense films and bulk glasses of oxides and oxynitrides, this method's mean error, and its root-mean-square error in a change, were: density 1% low and 5% (45 cases); Young's modulus 18% low and 21% (29 cases); index 1% high and 3% (34 cases); dielectric constant κ 3% low and 37% (76 cases); Tauc gap 13% low and 23% (31 cases, and 1 with no value). Over amorphous materials of all sorts, they were 1% high and 2% for 50 bond lengths, and 1% high and 13% for 53 coordination numbers. No formation energy or thermal conductivity was compared.", "properties": {"density": {"bar": "met", "least_change_taken_as_resolved": "12%"}, "Young's modulus": {"bar": "missed, with an error in a change of 21% (23% among films), against a bar of 11% and 64% for predicting no change", "least_change_taken_as_resolved": "26%"}, "refractive index": {"bar": "missed, with an error in a change of 4.1% among films, against a bar of 3.5% and 19% for predicting no change", "least_change_taken_as_resolved": "7%"}, "dielectric constant κ": {"bar": "missed, with an error in a change of 37% (45% among films), against a bar of 15% and 90% for predicting no change", "least_change_taken_as_resolved": "57%"}, "Tauc gap": {"bar": "missed, with an error in a change of 23%, against a bar of 9% and 39% for predicting no change", "least_change_taken_as_resolved": "26%"}, "mean bond length": {"bar": "missed, with an error in a change of 2.7% among films, against a bar of 2% and 22% for predicting no change", "least_change_taken_as_resolved": "4%"}, "mean coordination number": {"bar": "missed, with an error in a change of 13% (15% among films), against a bar of 10% and 69% for predicting no change", "least_change_taken_as_resolved": "17%"}}}, "atoms_in_the_cell": {"La": 9, "O": 67, "P": 7, "Si": 18}, "density_g_per_cm3": 3.514, "youngs_modulus_gpa": 59.515, "mean_coordination": 4.794, "mean_bond_length_angstrom": 1.943, "formation_energy_ev_per_atom": -3.084, "static_dielectric_constant": 8.281, "refractive_index": 1.644, "tauc_gap_ev": 6.339, "bulk_modulus_gpa": 42.571, "shear_modulus_gpa": 23.487, "electronic_dielectric_constant": 2.668, "hse06_gap_between_levels_at_gamma_ev": 5.939, "failures": [], "structure_from_the_learned_potential": {"cubic_cell_side_angstrom": 11.247, "positions_angstrom": {"La": [[0.272, 10.037, 10.293], [8.558, 7.254, 9.172], [6.124, 6.706, 5.923], [7.832, 4.291, 0.62], [3.327, 5.156, 0.157], [9.723, 3.926, 6.348], [4.44, 0.601, 6.397], [7.627, 1.631, 3.883], [0.855, 6.532, 2.848]], "O": [[10.413, 8.842, 3.15], [2.23, 0.322, 0.662], [7.184, 9.196, 10.792], [9.598, 9.32, 8.751], [10.506, 8.067, 6.068], [2.451, 9.479, 9.937], [9.941, 0.607, 8.624], [7.168, 8.808, 6.445], [8.751, 6.171, 6.663], [1.337, 9.824, 2.272], [6.342, 4.438, 7.549], [7.433, 0.127, 9.268], [5.866, 0.2, 0.089], [8.892, 2.043, 10.559], [1.143, 1.548, 5.308], [4.28, 7.733, 10.714], [6.286, 6.696, 8.434], [1.799, 7.993, 6.77], [8.185, 8.718, 1.926], [2.377, 3.632, 5.014], [4.788, 4.943, 9.534], [6.609, 0.119, 5.622], [8.591, 7.447, 4.321], [10.036, 2.498, 4.478], [8.661, 1.907, 1.836], [2.049, 2.737, 0.296], [1.221, 5.978, 10.767], [5.927, 0.176, 2.814], [10.473, 5.89, 1.105], [5.754, 8.035, 1.564], [4.37, 5.253, 5.888], [6.193, 6.003, 3.666], [6.151, 2.868, 11.135], [7.743, 6.784, 0.184], [10.749, 2.938, 0.77], [7.378, 4.89, 9.681], [0.209, 10.182, 7.238], [8.978, 10.787, 6.457], [3.351, 0.118, 3.106], [7.492, 3.047, 5.789], [4.454, 1.824, 1.678], [3.109, 10.053, 7.04], [5.493, 5.183, 1.354], [10.752, 7.83, 10.772], [6.658, 3.674, 2.871], [3.872, 1.591, 10.425], [1.467, 1.047, 9.69], [4.712, 1.816, 4.252], [1.535, 4.535, 1.901], [5.108, 9.917, 9.355], [0.655, 3.468, 6.851], [0.943, 2.122, 2.759], [3.154, 7.008, 1.676], [10.448, 0.211, 0.518], [2.827, 2.182, 7.036], [10.1, 5.608, 9.869], [8.211, 10.022, 4.19], [3.771, 9.574, 1.277], [10.513, 5.695, 4.784], [4.215, 4.456, 3.355], [2.341, 6.117, 4.337], [1.073, 9.496, 4.802], [4.173, 8.172, 5.735], [10.85, 0.15, 3.7], [8.193, 2.507, 8.128], [5.675, 1.898, 7.677], [3.799, 7.943, 8.202]], "P": [[6.114, 5.238, 8.899], [1.784, 2.753, 6.143], [2.382, 1.405, 10.78], [3.281, 8.561, 6.863], [5.648, 4.852, 2.855], [4.689, 0.991, 2.997], [10.972, 6.287, 10.948]], "Si": [[9.73, 1.619, 0.682], [9.905, 10.488, 7.71], [3.858, 8.849, 9.58], [0.593, 8.949, 6.249], [6.814, 2.88, 7.249], [2.702, 10.57, 1.847], [6.403, 10.484, 10.166], [7.184, 8.12, 0.821], [8.556, 1.31, 9.17], [9.613, 6.838, 5.462], [0.92, 3.138, 1.501], [0.082, 1.668, 4.055], [7.628, 10.148, 5.758], [4.22, 8.032, 1.09], [8.781, 8.756, 3.386], [0.268, 9.969, 3.492], [3.355, 4.955, 4.729], [5.222, 1.67, 0.198]]}}, "structure_relaxed_by_dft": {"cubic_cell_side_angstrom": 11.288, "positions_angstrom": {"La": [[0.283, 10.089, 10.324], [8.58, 7.279, 9.223], [6.135, 6.74, 5.935], [7.854, 4.311, 0.615], [3.325, 5.178, 0.129], [9.762, 3.945, 6.359], [4.463, 0.625, 6.411], [7.643, 1.651, 3.883], [0.871, 6.541, 2.877]], "O": [[10.447, 8.879, 3.18], [2.258, 0.314, 0.665], [7.201, 9.234, 10.858], [9.621, 9.339, 8.782], [10.548, 8.102, 6.087], [2.469, 9.52, 9.97], [9.962, 0.594, 8.665], [7.168, 8.849, 6.458], [8.796, 6.198, 6.696], [1.335, 9.874, 2.296], [6.378, 4.446, 7.591], [7.455, 0.122, 9.319], [5.877, 0.196, 0.101], [8.92, 2.043, 10.601], [1.153, 1.562, 5.301], [4.3, 7.774, 10.75], [6.314, 6.711, 8.457], [1.804, 8.048, 6.808], [8.203, 8.743, 1.956], [2.419, 3.625, 5.023], [4.821, 4.97, 9.571], [6.638, 0.135, 5.636], [8.62, 7.478, 4.35], [10.073, 2.512, 4.504], [8.712, 1.927, 1.846], [2.062, 2.727, 0.312], [1.217, 5.981, 10.787], [5.935, 0.178, 2.836], [10.548, 5.95, 1.119], [5.766, 8.055, 1.573], [4.417, 5.245, 5.894], [6.207, 6.01, 3.675], [6.181, 2.867, 11.176], [7.77, 6.81, 0.203], [10.792, 2.965, 0.753], [7.397, 4.919, 9.725], [0.197, 10.219, 7.276], [9.0, 10.814, 6.493], [3.362, 0.133, 3.103], [7.529, 3.047, 5.821], [4.479, 1.829, 1.684], [3.153, 10.092, 7.024], [5.501, 5.196, 1.358], [10.826, 7.866, 10.801], [6.68, 3.692, 2.869], [3.883, 1.595, 10.478], [1.485, 1.05, 9.739], [4.726, 1.83, 4.254], [1.544, 4.552, 1.894], [5.135, 9.952, 9.397], [0.662, 3.492, 6.824], [0.92, 2.139, 2.758], [3.163, 7.013, 1.658], [10.506, 0.234, 0.518], [2.819, 2.18, 7.045], [10.116, 5.649, 9.941], [8.245, 10.061, 4.215], [3.768, 9.588, 1.304], [10.552, 5.732, 4.799], [4.24, 4.459, 3.358], [2.367, 6.114, 4.357], [1.067, 9.541, 4.828], [4.161, 8.162, 5.749], [10.885, 0.153, 3.722], [8.216, 2.501, 8.169], [5.7, 1.905, 7.704], [3.817, 7.996, 8.22]], "P": [[6.143, 5.256, 8.927], [1.793, 2.759, 6.14], [2.394, 1.401, 10.833], [3.294, 8.596, 6.877], [5.665, 4.865, 2.855], [4.702, 0.999, 3.005], [11.024, 6.329, 10.992]], "Si": [[9.775, 1.637, 0.681], [9.928, 10.515, 7.747], [3.877, 8.888, 9.611], [0.59, 8.992, 6.279], [6.847, 2.887, 7.283], [2.707, 10.603, 1.857], [6.423, 10.521, 10.22], [7.204, 8.151, 0.84], [8.582, 1.305, 9.214], [9.65, 6.871, 5.487], [0.923, 3.154, 1.495], [0.074, 1.675, 4.062], [7.648, 10.192, 5.779], [4.232, 8.052, 1.092], [8.813, 8.789, 3.411], [0.262, 10.012, 3.512], [3.388, 4.951, 4.74], [5.24, 1.673, 0.198]]}}, "run_times": ["melt and quench on the learned potential PET-MAD-S 1.6 (with VASP's single points, to correct its pressure), 6 runs (100 to 103 atoms): 8,355 to 10,329 s each on 4 vCPUs (AMD EPYC).", "r²SCAN+rVV10 relaxation in VASP, 6 runs (100 to 103 atoms): 371 to 2,087 s each on 16 vCPUs (AMD EPYC, Intel Xeon).", "r²SCAN response to a field in VASP, 4 runs (100 to 103 atoms): 1,407 to 3,422 s each on 16 vCPUs (AMD EPYC, Intel Xeon).", "r²SCAN response to a field in VASP (again, by damped steps, as the Born charges had missed their sum rule), 2 runs (100 to 103 atoms): 2,242 to 2,779 s each on 16 vCPUs (AMD EPYC).", "r²SCAN+rVV10 force constants in VASP, 4 runs (100 to 103 atoms): 623 to 919 s each on 16 vCPUs (AMD EPYC).", "r²SCAN+rVV10 elastic constants in VASP, with no result: 1,424 s on 16 vCPUs (AMD EPYC).", "HSE06 levels in VASP, 4 runs (100 to 103 atoms): 280 to 400 s each on 16 vCPUs (AMD EPYC, Intel Xeon).", "r²SCAN optical spectrum in VASP, 4 runs (100 to 103 atoms): 727 to 983 s each on 16 vCPUs (AMD EPYC, Intel Xeon).", "r²SCAN+rVV10 elastic constants in VASP, 5 runs (101 to 103 atoms): 1,100 to 1,972 s each on 16 vCPUs (AMD EPYC, Intel Xeon)."]}